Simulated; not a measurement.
{"formula": "LaHfCo6B4", "space_group": "Pmmm", "property": "relaxed structure and formation energy", "method": {"name": "r²SCAN", "program": "dft", "known_error": "On magnetic metals in our tests, it missed measured formation enthalpies by 0.08 eV per atom and volumes by 2% on average. Its competing phases and elements may have used any of our builds. Put on one zero, their energies agreed within 0.13 meV per atom in nine of ten, but about one magnetic run in fifty ended in another state."}, "notes": ["A learned potential took the relaxation's first steps, and DFT finished it. No distortion of lower symmetry was looked for, except any that an order of spins or orbitals brings, so the crystal may be unstable against one.", "The values with spin–orbit coupling rest on a further run, with no atom moved and the spins started along c. All the others leave it out.", "The hull is built from a list of measured and predicted phases of these elements, in the same method. Most of those were relaxed by a learned potential and then loosely by DFT, which in a few left the potential's cell as it was.", "In our tests the cohesive energies of 22 transition metals missed by 0.4 eV per atom on average, and a compound carries its elements' errors in proportion.", "The states at the Fermi level are averaged over about 0.1 eV.", "A label such as Co1 counts that element's sites, in the structure's order.", "Our list of phases has no other structure of this formula, so none was compared.", "r²SCAN puts the magnetic metals Cr, Fe and Co too low in energy beside many of their compounds, so one that has been made can seem unstable, most of all where that element is among its competing phases. In our tests, the formation energies of CoSb, Co₂P, Zr₂Co, HfCo₂, FeGe, FeSi and Cr₃Si lay about 0.1 to 0.2 eV per atom above measured ones, but those of Pt's alloys with Cr or Fe (CrPt₃, FePt, FePt₃ and Fe₃Pt) lay about as far below.", "r²SCAN can give a metal moments that are too large, or that the real one lacks, and can choose the wrong order."], "structure": {"cell": {"a": 2.939, "b": 5.036, "c": 8.727}, "sites": [["La", "1a", 0, 0, 0], ["Hf", "1g", 0, 0.5, 0.5], ["Co", "1d", 0.5, 0, 0.5], ["Co", "1f", 0.5, 0.5, 0], ["Co", "4v", 0.5, 0.2567, 0.2625], ["B", "2q", 0, 0, 0.3392], ["B", "2r", 0, 0.5, 0.1735]], "relaxed_in": "r²SCAN", "before_relaxation": {"source": "a calculated one, made by putting other elements into a structure from the Materials Project or the Crystallography Open Database and relaxing it with the learned potential PET-OMat", "space_group": "Pmmm", "cell": {"a": 3.032, "b": 4.974, "c": 8.631}, "sites": [["La", "1a", 0, 0, 0], ["Hf", "1g", 0, 0.5, 0.5], ["Co", "1d", 0.5, 0, 0.5], ["Co", "1f", 0.5, 0.5, 0], ["Co", "4v", 0.5, 0.2573, 0.2631], ["B", "2q", 0, 0, 0.341], ["B", "2r", 0, 0.5, 0.1762]]}}, "values": {"formation_energy_eV_per_atom": -0.364, "energy_above_hull_meV_per_atom": 85, "cohesive_energy_eV_per_atom": 5.65, "band_gap_eV": 0.0, "states_at_fermi_level_per_eV_per_atom": 0.21, "unenhanced_sommerfeld_coefficient_mJ_per_K2_per_mol_of_atoms": 0.5, "density_g_per_cm3": 9.18, "volume_Å3_per_atom": 10.76, "magnetic_order": "antiferromagnetic", "kind_of_order_is_decided_in_this_method": true, "net_moment_μB_per_formula_unit": 0.0, "formation_energy_with_spin_orbit_eV_per_atom": -0.365, "band_gap_with_spin_orbit_eV": 0.0, "states_at_fermi_level_with_spin_orbit_per_eV_per_atom": 0.21, "dimensions_of_bonding": 3, "is_polar": false, "nearest_neighbours_Å": {"Co–B": 2.03, "Hf–Co": 2.82, "La–Co": 2.92}, "neighbours": {"La": "12 Co (4 at 2.92 and 8 at 3.01 Å), 6 B (4 at 2.94 and 2 at 2.96 Å) and 2 La at 2.94 Å", "Hf": "12 Co (8 at 2.82 and 4 at 2.92 Å), 6 B (2 at 2.85 and 4 at 2.88 Å) and 2 Hf at 2.94 Å", "Co1": "4 B at 2.03 Å, 4 Co at 2.44 Å and 4 Hf at 2.92 Å", "Co2": "4 B at 2.11 Å, 4 Co at 2.60 Å and 4 La at 2.92 Å", "Co3": "4 B (2 at 2.06 and 2 at 2.07 Å), 4 Co at 2.44 to 2.60 Å, 2 Hf at 2.82 Å and 2 La at 3.01 Å [2 more Co at 2.94 Å]", "B1": "6 Co (2 at 2.03 and 4 at 2.07 Å), 2 Hf at 2.88 Å and 1 La at 2.96 Å [BCo₆Hf₂La tricapped trigonal prism]", "B2": "6 Co (4 at 2.06 and 2 at 2.11 Å), 1 Hf at 2.85 Å and 2 La at 2.94 Å [BCo₆HfLa₂ tricapped trigonal prism]"}, "lowest_mixture_of_other_formulas": [{"formula": "LaCo2B2", "space_group": "I4/mmm", "share_of_atoms": 0.417, "formation_energy_eV_per_atom": -0.437, "structure_is_from": "the Materials Project"}, {"formula": "Co", "share_of_atoms": 0.333}, {"formula": "HfB2", "space_group": "P6/mmm", "share_of_atoms": 0.25, "formation_energy_eV_per_atom": -1.07, "structure_is_from": "the Materials Project"}], "energy_above_that_mixture_meV_per_atom": 85}, "notes_on_the_results": {"notes": ["The formation energy is relative to double hcp La, hcp Hf, ferromagnetic fcc Co (lower in r²SCAN than its usual form) and α-rhombohedral B."]}, "run_times": {"relaxation_and_ground_state": ["The learned potential PET-OMat, first guess at the structure, which DFT may not use (12 atoms): 8 s on 4 vCPUs (AMD EPYC).", "r²SCAN single point, 18 runs: from 9 s (12 atoms, 352 k-points, light settings) to 2.1 min (12 atoms, 660 k-points, spin-polarised) on 4 vCPUs, summing to 17 min.", "r²SCAN single point, 4 runs (12 atoms, spin-polarised): from 17 s (352 k-points, light settings) to 22 s (672 k-points) on 16 vCPUs (AMD EPYC), summing to 79 s.", "r²SCAN relaxation, 2 runs (12 atoms, spin-polarised): 39 s (660 k-points, 4 steps) and 48 s (288 k-points, 9 steps) on 16 vCPUs.", "r²SCAN relaxation (24 atoms, 330 k-points, spin-polarised, 5 steps): 7 s on one H100 GPU.", "r²SCAN single point, with its SCF unconverged, 2 runs (12 atoms, 352 k-points, spin-polarised, light settings): 8.9 to 28 min each on 4 vCPUs (Intel Xeon).", "r²SCAN single point, 2 runs (12 atoms, 352 k-points, spin-polarised, light settings): 2.3 to 2.5 min each on 16 vCPUs (AMD EPYC).", "r²SCAN single point, 4 runs (24 atoms, 180 k-points, spin-polarised, light settings): 2.3 to 7.3 min each on 4 vCPUs, summing to 15 min.", "r²SCAN single point (24 atoms, 192 k-points, spin-polarised, light settings): 46 s on one H100 GPU.", "r²SCAN single point with band energies (24 atoms, 330 k-points, bands at 261 k-points, spin-polarised): 6 s on one H100 GPU.", "r²SCAN single point with density of states (24 atoms, 90 k-points, 720-point k-mesh for the density of states, spin-polarised): 38 s on 16 vCPUs (AMD EPYC).", "r²SCAN+SOC single point with density of states (24 atoms, 90 k-points, 720-point k-mesh for the density of states): 23 min on 16 vCPUs (AMD EPYC).", "Together these used 13 vCPU-hours and 58 s of an H100."]}}